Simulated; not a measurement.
{"formula": "La2Bi2Ti3O12", "space_group": "Fmm2", "property": "orbital make-up of the electronic states", "method": {"name": "r²SCAN, with Löwdin's projections of the states", "program": "our DFT code", "known_error": "In our tests on 61 crystals, our DFT code and VASP agreed within 0.05 eV on a centre and 1 point on a share nine times in ten, but another choice of orbitals often changes a share by 10 to 60% of itself, and typically moves a centre by 0.1 eV, or by 0.3 for an early metal's d and 0.7 for a metal's p."}, "notes": ["Our DFT code projects the states on free atoms' orbitals, made orthogonal by Löwdin's method, and our own script averages over energy, so counts and shares are approximate.", "A shell's centre is the mean energy of the middle 80% of its filled states, over all its element's atoms, and its marks are the means around their 10% and 90% points. Its count includes its share of the bonds, so a formally empty shell has one too.", "What a shell has below the lowest energy that is counted, as in the 2s bands of N, O and F, is left out, so its count can be short.", "Energies are from the valence-band top, and states are counted down to −12 eV, or −17 for Bi 6s. A shell may have gaps between its marks, so its centre is a mean and needn't be a level. Weight in a distant band can pull a mark far out, and the centre too.", "The shares of the highest filled and the lowest empty state are means over any states that are degenerate with them. Those within 0.3 eV can differ, since a flatter band nearby can outweigh that state.", "The rest of the states lies in shells that aren't named, such as most elements' outer s, or in no orbital, as between the atoms. Most metals' empty p shells aren't projected on, so their neighbours' counts and shares take in part of that weight.", "The d shell of La is wide enough to take in part of the neighbours' states, so its weight in the filled states can be too high.", "The f shell of La is empty in the free atom, so its count is mixed in from other states, and its weight in the filled states depends much on the projection.", "These states are calculated without spin–orbit coupling, which would split Bi 6p."], "values": {"filled_shells": {"La 5d": {"electrons_per_atom": 1.1, "centre_eV": -2.71, "lower_mark_eV": -4.1, "upper_mark_eV": -0.9}, "La 4f": {"electrons_per_atom": 0.2, "centre_eV": -1.65, "lower_mark_eV": -3.6, "upper_mark_eV": -0.4}, "Bi 6s": {"electrons_per_atom": 1.8, "centre_eV": -8.06, "lower_mark_eV": -9.8, "upper_mark_eV": -1.0}, "Bi 6p": {"electrons_per_atom": 1.3, "centre_eV": -3.31, "lower_mark_eV": -4.7, "upper_mark_eV": -1.2}, "Ti 3d": {"electrons_per_atom": 2.0, "centre_eV": -3.09, "lower_mark_eV": -4.3, "upper_mark_eV": -1.3}, "O 2p": {"electrons_per_atom": 4.9, "centre_eV": -2.17, "lower_mark_eV": -4.2, "upper_mark_eV": -0.5}}, "shares_within_0.3_eV_of_the_valence_band_top_percent": {"O 2p": 91, "Bi 6s": 3, "Bi 6p": 1, "La 4f": 1, "La 5d": 1, "Ti 3d": 1, "the rest": 1}, "shares_within_0.3_eV_of_the_conduction_band_bottom_percent": {"Ti 3d": 91, "La 5d": 3, "O 2p": 3, "La 4f": 2}, "shares_of_the_highest_filled_state_percent": {"O 2p": 88, "Bi 6s": 6, "Bi 6p": 2, "La 5d": 2, "Ti 3d": 1, "the rest": 1}, "shares_of_the_lowest_empty_state_percent": {"Ti 3d": 94, "La 5d": 4, "La 4f": 2}}, "structure": {"cell": {"a": 5.429, "b": 33.075, "c": 5.439}, "sites": [["La", "8c", 0, 0.0651, 0], ["Bi", "8c", 0, 0.2115, 0.0832], ["Ti", "4a", 0, 0, 0.4989], ["Ti", "8c", 0, 0.1274, 0.5019], ["O", "8b", 0.25, 0.25, 0.2968], ["O", "8c", 0, 0.0583, 0.4973], ["O", "8c", 0, 0.181, 0.4877], ["O", "8d", 0.2509, 0, 0.7464], ["O", "16e", 0.2497, 0.115, 0.2479]], "relaxed_in": "r²SCAN", "starting_structure": "a calculated one from the Alexandria database"}, "ground_state": {"method": "r²SCAN", "program": "our DFT code", "energy_above_hull_meV_per_atom": 0, "magnetic_order": "none"}, "notes_on_the_results": {"notes": ["The remaining notes are on the crystal's structure and ground state.", "Without spin–orbit coupling, a wide gap in r²SCAN of an oxide of Bi is typically within about 10% of the measured edge of absorption."]}, "run_times": {"this_property": ["Our DFT code, r²SCAN single point with density of states (19 atoms, 7×7×7 k-mesh, 15×15×15 k-mesh for the density of states): 2.9 min on 16 vCPUs (AMD EPYC)."]}}